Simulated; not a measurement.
{"material": "P-6m2 MoP(0001) on Fddd TiGe₂(001)", "family": "joints between two conductors", "design": {"substrate": "TiGe2", "film": "MoP", "fit": 1}, "method": "One abrupt interface between two stoichiometric slabs in vacuum, at 0 K, with the film strained to the substrate. Indices are on the axes of each space group's standard setting. Each crystal was relaxed beforehand in r²SCAN+rVV10 in VASP. The learned potential PET-MAD ranked its faces and endings, and with D3 chose the arrangement, and but for magnetic metals and some other magnets set the film's thinning and inner displacements and each slab's far face, which DFT holds as they are. r²SCAN+rVV10 in our DFT code (PAW, 480 eV, dipole correction) relaxed up to 6 Å on each side of the interface, and the same atoms of each slab alone, for up to three pairs of endings. The values are those of the pair with the highest work of separation less the cost of its two cuts, which is the potential's less what the bare slabs gain in DFT.", "check_against_measurements": {"summary": "The works were compared with published values for 30 pairs. The 6 pairs of solid elements, whose values rest on estimated surface energies, were 0.27 J/m² off (root mean square), but the 24 of a metal on a carbide, nitride or boride, mostly measured as liquid drops and then raised by 28% (the median by which the solid metals' calculated surface energies exceed their liquids' measured surface tensions), were 1.3 J/m² too high on average, and their differences hardly beat predicting none (1.15 against 1.26 J/m²). The work functions of 41 faces, nearly all of elements, were 0.31 eV off, and 0.11 eV too low on average. Works between other compounds, and the distance, are unchecked. About a fifth of the library was added after this comparison: most of its magnets, ordered alloys and semimetals, every crystal of over 24 atoms, and those with Pr, Nd or a noble gas.", "properties": {"work of separation": {"bar": "missed, with an error in a change of 1.18 J/m², against a bar of 0.45 and 1.44 for predicting no change", "least_change_taken_as_resolved": "1.45 J/m²"}, "contact potential": {"bar": "missed, with an error in a change of 0.41 eV, against a bar of 0.30 and 0.82 for predicting no change", "least_change_taken_as_resolved": "0.45 eV"}}}, "warnings": ["Nothing tests how far the two crystals would react in time, or whether this interface could be grown. Other faces, endings or oxygen contents can give very different values."], "substrate": {"formula": "TiGe2", "space_group": "Fddd", "lattice_lengths_A": [5.016, 8.589, 8.74], "face": "(001)", "cells_in_the_ending": 1, "outer_planes_before_relaxing": "TiGe₂, TiGe₂ at 2.2 Å", "on_the_relaxed_bare_face": "each element's outermost atom lies at a depth of 0.0 Å for Ge and 0.5 Å for Ti", "bare_work_function_eV": 4.17}, "film": {"formula": "MoP", "space_group": "P-6m2", "lattice_lengths_A": [3.229, 3.229, 3.18], "face": "(0001)", "cells_in_the_ending": 1, "outer_planes_before_relaxing": "Mo, P at 1.6 Å", "on_the_relaxed_bare_face": "each element's outermost atom lies at a depth of 0.0 Å for Mo and 1.4 Å for P", "note": "The lattice lengths are the unstrained crystal's, and the bare levels the strained film's.", "bare_work_function_eV": 4.22}, "fit": "7 cells of MoP(0001) on 3 of TiGe₂(001), with [5-4-10] along [010], in 64.6 Å² and 110 atoms; the film is strained by +1.7% and +0.5% in the plane and −0.5% along its normal", "values": {"work_of_separation_J_per_m2": 4.6, "shortest_distance_across_A": 2.45, "contact_potential_eV": 0.05}, "standard_errors": {}, "definitions": {"work_of_separation_J_per_m2": "The energy to part the interface into two relaxed slabs, with the film still strained.", "shortest_distance_across_A": "The shortest distance between an atom of the substrate and one of the film.", "contact_potential_eV": "The film's work function less the substrate's, on the bare faces that join."}, "search": ["the learned potential PET-MAD, with D3's dispersion, relaxed 32 placings of 2 pairs of endings, and has a work of separation of 4.77 J/m² for this one", "TiGe₂ ends, before relaxing and in one cell of its face, in TiGe₂, TiGe₂ at 2.2 Å", "MoP ends, before relaxing and in one cell of its face, in Mo, P at 1.6 Å"], "other_endings": [], "bonding": "shortest distance across 2.45 Å (Mo–Ge, the film's atom first); contacts within 1.17 times their covalent radii and 0.7 Å of both atoms' shortest: Mo–Ge 21.7 per nm² at 2.45–3.08 Å, Mo–Ti 9.3 per nm² at 2.56–3.02 Å", "structure": {"cell_A": [[7.417, 4.331, 0.0], [-7.502, 4.331, 0.0], [0.0, 0.0, 38.4]], "symbols": "Ti Ge Ge Ti Ge Ge Ti Ge Ge Ti Ge Ge Ti Ge Ge Ti Ge Ge Ti Ge Ge Ti Ge Ge Ti Ge Ge Ti Ge Ge Ti Ge Ge Ti Ge Ge Ti Ge Ge Ti Ge Ge Ti Ge Ge Ti Ge Ge Ti Ge Ge Ti Ge Ge P Mo P Mo P Mo P Mo P Mo P Mo P Mo P Mo P Mo P Mo P Mo P Mo P Mo P Mo P Mo P Mo P Mo P Mo P Mo P Mo P Mo P Mo P Mo P Mo P Mo P Mo P Mo P Mo", "substrate_atoms": 54, "positions_from_the_learned_potential_A": [[-2.53, 4.33, 7.31], [-0.05, 5.93, 7.14], [2.41, 7.07, 7.15], [-0.04, 4.33, 9.33], [-0.02, 7.22, 9.39], [2.38, 5.77, 9.39], [1.18, 6.5, 11.54], [-3.79, 3.6, 11.52], [-1.27, 5.07, 11.52], [-1.31, 6.49, 13.7], [1.23, 5.07, 13.68], [1.07, 7.96, 13.67], [-2.54, 4.37, 15.87], [-0.1, 5.69, 15.86], [-5.0, 3.02, 15.75], [-5.3, 4.29, 18.03], [0.09, 6.79, 18.32], [2.47, 5.81, 17.72], [-0.09, 8.66, 7.31], [2.48, 1.59, 7.14], [-2.56, 7.07, 7.15], [-5.02, 4.33, 9.33], [2.51, 2.89, 9.39], [-2.59, 5.77, 9.39], [3.71, 2.17, 11.54], [6.15, 3.6, 11.52], [-6.24, 5.07, 11.52], [1.23, 2.17, 13.69], [-3.79, 5.07, 13.72], [3.73, 3.59, 13.68], [-0.07, 8.65, 15.95], [2.47, 1.53, 15.95], [-2.49, 7.24, 15.94], [4.97, 4.53, 18.03], [2.62, 3.23, 18.22], [-2.6, 5.78, 18.26], [2.44, 4.33, 7.31], [-2.49, 1.59, 7.14], [-0.03, 2.74, 7.15], [4.93, 4.33, 9.33], [-2.47, 2.89, 9.39], [-0.06, 1.43, 9.39], [-1.26, 2.17, 11.54], [1.18, 3.6, 11.52], [3.71, 5.07, 11.52], [-3.74, 2.17, 13.67], [-1.24, 0.72, 13.73], [-1.3, 3.6, 13.7], [2.45, 4.25, 15.78], [-2.53, 1.5, 15.84], [-0.02, 2.83, 15.87], [-0.02, 4.18, 18.02], [-2.8, 3.16, 18.2], [-0.06, 1.44, 18.26], [-0.49, 3.33, 31.26], [1.29, 2.71, 29.69], [-0.49, 3.33, 28.11], [1.29, 2.71, 26.52], [-0.49, 3.33, 24.94], [1.29, 2.72, 23.36], [-0.49, 3.36, 21.74], [1.25, 2.63, 20.22], [5.89, 4.57, 31.26], [0.17, 8.28, 29.69], [5.9, 4.57, 28.11], [0.17, 8.28, 26.52], [5.89, 4.57, 24.94], [0.18, 8.28, 23.38], [5.85, 4.55, 21.74], [0.15, 8.34, 20.28], [-3.68, 2.71, 31.26], [-1.9, 2.09, 29.69], [-3.68, 2.71, 28.11], [-1.9, 2.09, 26.52], [-3.67, 2.7, 24.94], [-1.91, 2.08, 23.36], [-3.66, 2.68, 21.69], [-1.78, 2.08, 20.2], [-2.65, 5.81, 31.26], [-0.86, 5.18, 29.69], [-2.64, 5.8, 28.11], [-0.86, 5.18, 26.52], [-2.64, 5.81, 24.94], [-0.85, 5.19, 23.39], [-2.65, 5.81, 21.84], [-0.91, 5.28, 20.27], [2.7, 3.95, 31.26], [4.48, 3.33, 29.69], [2.7, 3.95, 28.11], [4.48, 3.33, 26.52], [2.69, 3.96, 24.94], [4.46, 3.35, 23.38], [2.67, 3.97, 21.69], [4.44, 3.22, 20.23], [0.55, 6.43, 31.26], [2.33, 5.8, 29.69], [0.55, 6.42, 28.11], [2.33, 5.8, 26.52], [0.56, 6.43, 24.94], [2.34, 5.8, 23.37], [0.56, 6.45, 21.76], [2.27, 5.84, 20.21], [-5.84, 5.19, 31.26], [-4.06, 4.56, 29.69], [-5.83, 5.19, 28.11], [-4.05, 4.57, 26.52], [-5.83, 5.19, 24.94], [-4.05, 4.55, 23.39], [-5.8, 5.18, 21.75], [-3.96, 4.57, 20.27]], "relaxed_positions_A": [[-2.53, 4.33, 7.31], [-0.05, 5.93, 7.14], [2.41, 7.07, 7.15], [-0.04, 4.33, 9.33], [-0.02, 7.22, 9.39], [2.38, 5.77, 9.39], [1.18, 6.5, 11.54], [-3.79, 3.6, 11.52], [-1.27, 5.07, 11.52], [-1.31, 6.49, 13.71], [1.22, 5.05, 13.69], [1.12, 7.97, 13.71], [-2.52, 4.36, 15.91], [-0.06, 5.71, 15.91], [-5.0, 2.97, 15.82], [-5.24, 4.31, 18.11], [0.06, 6.85, 18.33], [2.5, 5.77, 17.81], [-0.09, 8.66, 7.31], [2.48, 1.59, 7.14], [-2.56, 7.07, 7.15], [-5.02, 4.33, 9.33], [2.51, 2.89, 9.39], [-2.59, 5.77, 9.39], [3.71, 2.17, 11.54], [6.15, 3.6, 11.52], [-6.24, 5.07, 11.52], [1.24, 2.16, 13.71], [-3.8, 5.06, 13.73], [3.74, 3.6, 13.69], [-0.1, 8.62, 16.0], [2.47, 1.51, 16.01], [-2.51, 7.21, 15.98], [4.97, 4.49, 18.08], [2.6, 3.17, 18.23], [-2.58, 5.78, 18.31], [2.44, 4.33, 7.31], [-2.49, 1.59, 7.14], [-0.03, 2.74, 7.15], [4.93, 4.33, 9.33], [-2.47, 2.89, 9.39], [-0.06, 1.43, 9.39], [-1.26, 2.17, 11.54], [1.18, 3.6, 11.52], [3.71, 5.07, 11.52], [-3.75, 2.17, 13.68], [-1.25, 0.71, 13.74], [-1.29, 3.61, 13.71], [2.47, 4.27, 15.81], [-2.52, 1.51, 15.88], [-0.04, 2.83, 15.91], [-0.01, 4.2, 18.08], [-2.69, 3.15, 18.18], [-0.06, 1.45, 18.3], [-0.5, 3.35, 31.28], [1.28, 2.72, 29.71], [-0.5, 3.34, 28.13], [1.28, 2.72, 26.55], [-0.5, 3.34, 24.98], [1.27, 2.73, 23.39], [-0.49, 3.39, 21.79], [1.25, 2.65, 20.25], [5.88, 4.58, 31.28], [0.16, 8.29, 29.71], [5.88, 4.58, 28.13], [0.16, 8.29, 26.55], [5.88, 4.58, 24.98], [0.16, 8.32, 23.4], [5.84, 4.56, 21.78], [0.12, 8.35, 20.3], [-3.69, 2.73, 31.28], [-1.91, 2.1, 29.71], [-3.69, 2.72, 28.13], [-1.91, 2.1, 26.55], [-3.68, 2.71, 24.98], [-1.91, 2.09, 23.38], [-3.66, 2.68, 21.77], [-1.78, 2.12, 20.22], [-2.66, 5.82, 31.28], [-0.88, 5.2, 29.71], [-2.66, 5.82, 28.13], [-0.87, 5.2, 26.55], [-2.65, 5.82, 24.98], [-0.86, 5.2, 23.42], [-2.65, 5.82, 21.89], [-0.9, 5.31, 20.31], [2.69, 3.96, 31.28], [4.47, 3.34, 29.71], [2.69, 3.96, 28.13], [4.47, 3.34, 26.55], [2.68, 3.96, 24.98], [4.45, 3.36, 23.41], [2.66, 3.98, 21.77], [4.41, 3.24, 20.27], [0.53, 6.44, 31.28], [2.31, 5.81, 29.71], [0.54, 6.44, 28.13], [2.32, 5.82, 26.55], [0.55, 6.45, 24.98], [2.33, 5.82, 23.41], [0.55, 6.48, 21.83], [2.26, 5.85, 20.25], [-5.85, 5.2, 31.28], [-4.07, 4.58, 29.71], [-5.85, 5.2, 28.13], [-4.07, 4.58, 26.55], [-5.84, 5.21, 24.98], [-4.07, 4.56, 23.42], [-5.79, 5.19, 21.79], [-3.93, 4.54, 20.3]], "largest_force_eV_per_A": 0.021}, "run_times": ["structure search with the learned potential PET-MAD and D3 (110 atoms): 242 s on 16 vCPUs (AMD EPYC).", "r²SCAN+rVV10 relaxation of a slab in our DFT code, 3 runs (54 to 110 atoms): 42 to 174 s each on 16 vCPUs (AMD EPYC).", "r²SCAN+rVV10 single point of a slab in our DFT code, 3 runs (54 to 110 atoms): 17 to 180 s each on 16 vCPUs (AMD EPYC, Intel Xeon)."]}